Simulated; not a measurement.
{"material": "amorphous Ta₀.₆Si₀.₄O₂.₃ on GaN", "family": "amorphous insulators on GaN and silicon carbide", "design": {"channel": "GaN", "host": "Ta", "guest": "Si", "share": 0.4, "nitrogen": 0}, "what": "one periodic stack of amorphous Ta₀.₆Si₀.₄O₂.₃ and GaN(0001), with two interfaces", "formula": "Ga120Ta20H18N120O85Si13", "method": "Quenched from the melt with the learned potential PET-MAD, and partly relaxed in r²SCAN with the channel's inner planes held. The barriers use this stack's line-up, HSE06 edges for the channel, and dielectric-dependent PBE0 edges for the vibrating glass. The channel is two mirrored halves, whose backs are capped with hydrogen and face each other across a gap.", "check_against_measurements": {"summary": "Barriers for holes were compared with 18 photoemission values from three groups, mostly of simple oxides on GaN. A change of insulator within one group's values was 0.63 eV off, against 1.03 eV for predicting no change, but among the metal oxides alone it was hardly better than predicting no change. Barriers for electrons failed the same check (1.6 eV off, no better than no change), and oxynitrides, the interface's own dipole and the other properties are unchecked.", "properties": {"barrier for holes": {"bar": "missed, with an error in a change of 0.63 eV, where 0.5 was allowed and predicting no change gives 1.03", "least_change_taken_as_resolved": "0.65 eV"}}, "failed": {"barrier for electrons": "an error in a change of 1.63 eV, against a bar of 0.50 and 1.60 for predicting no change"}}, "known_limit": "Against 12 measured cases on GaN and SiC, ten of this method's conduction edges were within about 0.8 eV, as often high as low. MgO's was about 3 eV too low, and that of an oxide of Al and Ti 1.5 eV too high. So a change in the barrier for electrons between insulators was no better than predicting none.", "caveats": ["By our own rule, a cell is partly crystallised if its cations' strongest Bragg peak is over half a perfect crystal's. Glassy ones have 0.15 to 0.4 of it, and some lie between.", "The hybrid's gaps of these glasses can miss those of real films by about 2 eV either way. Silica's is 9.9 eV against a measured 8.9 (Afanas'ev and Stesmans, 2000), and MgO's barriers on GaN are 2.3 eV for holes and 0.1 for electrons, against a measured 1.2 and 2.8 (Supardan and colleagues, 2019)."], "against_photoemission": "This very pair wasn't compared. In the check's Ta₂O₅ on GaN, the insulator's conduction edge over the channel's valence edge is 0.78 eV above one group's measured value, and the barrier for holes is 0.44 eV above one group's measured value. This design may miss by another amount.", "quench_ps": 13.8, "partly_crystallised": false, "strongest_bragg_peak_of_the_cations": 0.327, "barriers_ev": {"electrons": 1.606, "holes": 1.619}, "r2scan_gap_at_one_k_point_ev": 2.382, "largest_force_left_ev_angstrom": 0.073, "structure_from_learned_potential": {"lattice_angstrom": [[9.567, 5.524, 0.0], [-9.567, 5.524, 0.0], [0.0, 0.0, 47.852]], "sites_fractional": [["Ga", 0.0016, 0.4983, 0.5853], ["Ga", 0.1762, 0.834, 0.5871], ["Ga", 0.0032, 0.0013, 0.5855], ["Ga", 0.1702, 0.3358, 0.5842], ["Ga", 0.3313, 0.6638, 0.5861], ["Ga", 0.3334, 0.16, 0.5857], ["Ga", 0.502, 0.5013, 0.5881], ["Ga", 0.6682, 0.8336, 0.5881], ["Ga", 0.506, 0.0011, 0.5858], ["Ga", 0.668, 0.3329, 0.5857], ["Ga", 0.8458, 0.6725, 0.5887], ["Ga", 0.8378, 0.1638, 0.5819], ["N", 0.1655, 0.6652, 0.5725], ["N", 0.3402, 0.0006, 0.5722], ["N", 0.1717, 0.1676, 0.5721], ["N", 0.3385, 0.501, 0.5723], ["N", 0.5008, 0.8306, 0.5735], ["N", 0.4993, 0.3319, 0.5744], ["N", 0.674, 0.6686, 0.5754], ["N", 0.8336, 0.9936, 0.5721], ["N", 0.6697, 0.1675, 0.5715], ["N", 0.8342, 0.5026, 0.5733], ["N", 0.0096, 0.8369, 0.5734], ["N", 0.0045, 0.3339, 0.5711], ["Ga", 0.1666, 0.6668, 0.5321], ["Ga", 0.3341, 0.9999, 0.5319], ["Ga", 0.1674, 0.1666, 0.5318], ["Ga", 0.3346, 0.5004, 0.532], ["Ga", 0.5003, 0.8328, 0.5326], ["Ga", 0.4996, 0.3333, 0.5327], ["Ga", 0.6683, 0.6672, 0.5335], ["Ga", 0.833, 0.9979, 0.5316], ["Ga", 0.6661, 0.1667, 0.5314], ["Ga", 0.8334, 0.501, 0.5325], ["Ga", 0.0013, 0.8333, 0.5326], ["Ga", 0.0011, 0.3341, 0.5311], ["N", 0.0, 0.5, 0.5187], ["N", 0.1667, 0.8333, 0.5187], ["N", 0.0, 0.0, 0.5187], ["N", 0.1667, 0.3333, 0.5187], ["N", 0.3333, 0.6667, 0.5187], ["N", 0.3333, 0.1667, 0.5187], ["N", 0.5, 0.5, 0.5187], ["N", 0.6667, 0.8333, 0.5187], ["N", 0.5, 0.0, 0.5187], ["N", 0.6667, 0.3333, 0.5187], ["N", 0.8333, 0.6667, 0.5187], ["N", 0.8333, 0.1667, 0.5187], ["Ga", 0.0, 0.5, 0.4778], ["Ga", 0.1667, 0.8333, 0.4778], ["Ga", 0.0, 0.0, 0.4778], ["Ga", 0.1667, 0.3333, 0.4778], ["Ga", 0.3333, 0.6667, 0.4778], ["Ga", 0.3333, 0.1667, 0.4778], ["Ga", 0.5, 0.5, 0.4778], ["Ga", 0.6667, 0.8333, 0.4778], ["Ga", 0.5, 0.0, 0.4778], ["Ga", 0.6667, 0.3333, 0.4778], ["Ga", 0.8333, 0.6667, 0.4778], ["Ga", 0.8333, 0.1667, 0.4778], ["N", 0.1667, 0.6667, 0.4644], ["N", 0.3333, 1.0, 0.4644], ["N", 0.1667, 0.1667, 0.4644], ["N", 0.3333, 0.5, 0.4644], ["N", 0.5, 0.8333, 0.4644], ["N", 0.5, 0.3333, 0.4644], ["N", 0.6667, 0.6667, 0.4644], ["N", 0.8333, 1.0, 0.4644], ["N", 0.6667, 0.1667, 0.4644], ["N", 0.8333, 0.5, 0.4644], ["N", 0.0, 0.8333, 0.4644], ["N", 1.0, 0.3333, 0.4644], ["Ga", 0.1667, 0.6667, 0.4235], ["Ga", 0.3333, 1.0, 0.4235], ["Ga", 0.1667, 0.1667, 0.4235], ["Ga", 0.3333, 0.5, 0.4235], ["Ga", 0.5, 0.8333, 0.4235], ["Ga", 0.5, 0.3333, 0.4235], ["Ga", 0.6667, 0.6667, 0.4235], ["Ga", 0.8333, 1.0, 0.4235], ["Ga", 0.6667, 0.1667, 0.4235], ["Ga", 0.8333, 0.5, 0.4235], ["Ga", 0.0, 0.8333, 0.4235], ["Ga", 1.0, 0.3333, 0.4235], ["N", 0.0, 0.5, 0.4101], ["N", 0.1667, 0.8333, 0.4101], ["N", 0.0, 0.0, 0.4101], ["N", 0.1667, 0.3333, 0.4101], ["N", 0.3333, 0.6667, 0.4101], ["N", 0.3333, 0.1667, 0.4101], ["N", 0.5, 0.5, 0.4101], ["N", 0.6667, 0.8333, 0.4101], ["N", 0.5, 0.0, 0.4101], ["N", 0.6667, 0.3333, 0.4101], ["N", 0.8333, 0.6667, 0.4101], ["N", 0.8333, 0.1667, 0.4101], ["Ga", 0.0, 0.5, 0.3692], ["Ga", 0.1667, 0.8333, 0.3692], ["Ga", 0.0, 0.0, 0.3692], ["Ga", 0.1667, 0.3333, 0.3692], ["Ga", 0.3333, 0.6667, 0.3692], ["Ga", 0.3333, 0.1667, 0.3692], ["Ga", 0.5, 0.5, 0.3692], ["Ga", 0.6667, 0.8333, 0.3692], ["Ga", 0.5, 0.0, 0.3692], ["Ga", 0.6667, 0.3333, 0.3692], ["Ga", 0.8333, 0.6667, 0.3692], ["Ga", 0.8333, 0.1667, 0.3692], ["N", 0.1667, 0.6667, 0.3559], ["N", 0.3333, 1.0, 0.3559], ["N", 0.1667, 0.1667, 0.3559], ["N", 0.3333, 0.5, 0.3559], ["N", 0.5, 0.8333, 0.3559], ["N", 0.5, 0.3333, 0.3559], ["N", 0.6667, 0.6667, 0.3559], ["N", 0.8333, 1.0, 0.3559], ["N", 0.6667, 0.1667, 0.3559], ["N", 0.8333, 0.5, 0.3559], ["N", 0.0, 0.8333, 0.3559], ["N", 1.0, 0.3333, 0.3559], ["H", 0.3333, 1.0, 0.3346], ["H", 0.1667, 0.1667, 0.3346], ["H", 0.3333, 0.5, 0.3346], ["H", 0.5, 0.8333, 0.3346], ["H", 0.6667, 0.6667, 0.3346], ["H", 0.6667, 0.1667, 0.3346], ["H", 0.8333, 0.5, 0.3346], ["H", 0.0, 0.8333, 0.3346], ["H", 1.0, 0.3333, 0.3346], ["Ga", 0.0003, 0.5049, 0.9997], ["Ga", 0.1635, 0.8359, 0.9988], ["Ga", 0.9935, 0.0044, 0.9985], ["Ga", 0.1594, 0.339, 0.9986], ["Ga", 0.3342, 0.6723, 0.0009], ["Ga", 0.3261, 0.1675, 0.0016], ["Ga", 0.4951, 0.5015, 0.0066], ["Ga", 0.663, 0.8388, 0.9998], ["Ga", 0.4936, 0.002, 0.0015], ["Ga", 0.6654, 0.3361, 0.9983], ["Ga", 0.8309, 0.6696, 0.0011], ["Ga", 0.8291, 0.1696, 0.0009], ["N", 0.1668, 0.672, 0.0134], ["N", 0.3251, 0.0005, 0.0148], ["N", 0.1602, 0.1725, 0.0126], ["N", 0.3291, 0.5005, 0.0144], ["N", 0.499, 0.8379, 0.0142], ["N", 0.4981, 0.3349, 0.0131], ["N", 0.663, 0.6698, 0.013], ["N", 0.8287, 0.0024, 0.0144], ["N", 0.6616, 0.1703, 0.0132], ["N", 0.8296, 0.5017, 0.0132], ["N", 0.9981, 0.8383, 0.0127], ["N", 0.994, 0.3371, 0.0137], ["Ga", 0.1665, 0.6678, 0.054], ["Ga", 0.3317, 0.999, 0.0547], ["Ga", 0.1648, 0.1674, 0.0536], ["Ga", 0.3308, 0.4995, 0.0551], ["Ga", 0.5003, 0.8341, 0.0544], ["Ga", 0.5003, 0.3319, 0.0547], ["Ga", 0.6679, 0.6689, 0.0548], ["Ga", 0.8333, 0.0005, 0.0543], ["Ga", 0.6663, 0.1672, 0.054], ["Ga", 0.833, 0.4996, 0.0539], ["Ga", 0.0012, 0.8352, 0.0537], ["Ga", 0.9992, 0.3339, 0.0541], ["N", 0.0, 0.5, 0.0677], ["N", 0.1667, 0.8333, 0.0677], ["N", 0.0, 0.0, 0.0677], ["N", 0.1667, 0.3333, 0.0677], ["N", 0.3333, 0.6667, 0.0677], ["N", 0.3333, 0.1667, 0.0677], ["N", 0.5, 0.5, 0.0677], ["N", 0.6667, 0.8333, 0.0677], ["N", 0.5, 0.0, 0.0677], ["N", 0.6667, 0.3333, 0.0677], ["N", 0.8333, 0.6667, 0.0677], ["N", 0.8333, 0.1667, 0.0677], ["Ga", 0.0, 0.5, 0.1086], ["Ga", 0.1667, 0.8333, 0.1086], ["Ga", 0.0, 0.0, 0.1086], ["Ga", 0.1667, 0.3333, 0.1086], ["Ga", 0.3333, 0.6667, 0.1086], ["Ga", 0.3333, 0.1667, 0.1086], ["Ga", 0.5, 0.5, 0.1086], ["Ga", 0.6667, 0.8333, 0.1086], ["Ga", 0.5, 0.0, 0.1086], ["Ga", 0.6667, 0.3333, 0.1086], ["Ga", 0.8333, 0.6667, 0.1086], ["Ga", 0.8333, 0.1667, 0.1086], ["N", 0.1667, 0.6667, 0.1219], ["N", 0.3333, 1.0, 0.1219], ["N", 0.1667, 0.1667, 0.1219], ["N", 0.3333, 0.5, 0.1219], ["N", 0.5, 0.8333, 0.1219], ["N", 0.5, 0.3333, 0.1219], ["N", 0.6667, 0.6667, 0.1219], ["N", 0.8333, 1.0, 0.1219], ["N", 0.6667, 0.1667, 0.1219], ["N", 0.8333, 0.5, 0.1219], ["N", 0.0, 0.8333, 0.1219], ["N", 1.0, 0.3333, 0.1219], ["Ga", 0.1667, 0.6667, 0.1628], ["Ga", 0.3333, 1.0, 0.1628], ["Ga", 0.1667, 0.1667, 0.1628], ["Ga", 0.3333, 0.5, 0.1628], ["Ga", 0.5, 0.8333, 0.1628], ["Ga", 0.5, 0.3333, 0.1628], ["Ga", 0.6667, 0.6667, 0.1628], ["Ga", 0.8333, 1.0, 0.1628], ["Ga", 0.6667, 0.1667, 0.1628], ["Ga", 0.8333, 0.5, 0.1628], ["Ga", 0.0, 0.8333, 0.1628], ["Ga", 1.0, 0.3333, 0.1628], ["N", 0.0, 0.5, 0.1762], ["N", 0.1667, 0.8333, 0.1762], ["N", 0.0, 0.0, 0.1762], ["N", 0.1667, 0.3333, 0.1762], ["N", 0.3333, 0.6667, 0.1762], ["N", 0.3333, 0.1667, 0.1762], ["N", 0.5, 0.5, 0.1762], ["N", 0.6667, 0.8333, 0.1762], ["N", 0.5, 0.0, 0.1762], ["N", 0.6667, 0.3333, 0.1762], ["N", 0.8333, 0.6667, 0.1762], ["N", 0.8333, 0.1667, 0.1762], ["Ga", 0.0, 0.5, 0.2171], ["Ga", 0.1667, 0.8333, 0.2171], ["Ga", 0.0, 0.0, 0.2171], ["Ga", 0.1667, 0.3333, 0.2171], ["Ga", 0.3333, 0.6667, 0.2171], ["Ga", 0.3333, 0.1667, 0.2171], ["Ga", 0.5, 0.5, 0.2171], ["Ga", 0.6667, 0.8333, 0.2171], ["Ga", 0.5, 0.0, 0.2171], ["Ga", 0.6667, 0.3333, 0.2171], ["Ga", 0.8333, 0.6667, 0.2171], ["Ga", 0.8333, 0.1667, 0.2171], ["N", 0.1667, 0.6667, 0.2305], ["N", 0.3333, 1.0, 0.2305], ["N", 0.1667, 0.1667, 0.2305], ["N", 0.3333, 0.5, 0.2305], ["N", 0.5, 0.8333, 0.2305], ["N", 0.5, 0.3333, 0.2305], ["N", 0.6667, 0.6667, 0.2305], ["N", 0.8333, 1.0, 0.2305], ["N", 0.6667, 0.1667, 0.2305], ["N", 0.8333, 0.5, 0.2305], ["N", 0.0, 0.8333, 0.2305], ["N", 1.0, 0.3333, 0.2305], ["H", 0.3333, 1.0, 0.2518], ["H", 0.1667, 0.1667, 0.2518], ["H", 0.3333, 0.5, 0.2518], ["H", 0.5, 0.8333, 0.2518], ["H", 0.6667, 0.6667, 0.2518], ["H", 0.6667, 0.1667, 0.2518], ["H", 0.8333, 0.5, 0.2518], ["H", 0.0, 0.8333, 0.2518], ["H", 1.0, 0.3333, 0.2518], ["O", 0.7185, 0.1238, 0.668], ["O", 0.9896, 0.7267, 0.837], ["Ta", 0.787, 0.1565, 0.8033], ["O", 0.2106, 0.0548, 0.9116], ["Ta", 0.9672, 0.6735, 0.9407], ["O", 0.5636, 0.3534, 0.7808], ["O", 0.8495, 0.5184, 0.9177], ["Si", 0.8603, 0.7061, 0.8184], ["O", 0.3794, 0.0306, 0.6718], ["O", 0.8705, 0.0853, 0.8305], ["O", 0.1506, 0.8453, 0.9577], ["O", 0.6757, 0.3152, 0.6241], ["O", 0.2219, 0.585, 0.9181], ["O", 0.351, 0.3077, 0.6609], ["Ta", 0.326, 0.018, 0.9418], ["O", 0.4123, 0.7998, 0.6627], ["O", 0.8297, 0.828, 0.8288], ["O", 0.0529, 0.0652, 0.7451], ["O", 0.1081, 0.5904, 0.8246], ["Si", 0.5289, 0.1948, 0.7753], ["Si", 0.766, 0.7266, 0.7628], ["O", 0.8993, 0.145, 0.7751], ["O", 0.396, 0.347, 0.8238], ["O", 0.8197, 0.1628, 0.9625], ["Ta", 0.4495, 0.0029, 0.8334], ["O", 0.4377, 0.1003, 0.8017], ["Si", 0.0616, 0.4396, 0.8132], ["O", 0.9615, 0.014, 0.9615], ["O", 0.4429, 0.1429, 0.7467], ["Ta", 0.8205, 0.296, 0.6385], ["O", 0.3157, 0.6156, 0.8582], ["O", 0.8385, 0.6851, 0.9624], ["O", 0.6773, 0.195, 0.7768], ["O", 0.3694, 0.4208, 0.8788], ["Ta", 0.7811, 0.2181, 0.7059], ["O", 0.6629, 0.3496, 0.96], ["O", 0.804, 0.8872, 0.7664], ["Ta", 0.0409, 0.9714, 0.8949], ["O", 0.0287, 0.0277, 0.7997], ["O", 0.0978, 0.4537, 0.78], ["Ta", 0.5935, 0.9347, 0.6515], ["O", 0.5326, 0.0095, 0.624], ["O", 0.2623, 0.8589, 0.8295], ["O", 0.4778, 0.5991, 0.8202], ["Ta", 0.3392, 0.7227, 0.8906], ["O", 0.3729, 0.6439, 0.7561], ["Si", 0.4574, 0.5145, 0.9061], ["O", 0.359, 0.543, 0.668], ["O", 0.0082, 0.5634, 0.9636], ["Ta", 0.003, 0.5426, 0.6956], ["O", 0.2864, 0.6171, 0.6219], ["Ta", 0.7084, 0.7286, 0.6929], ["O", 0.6141, 0.0157, 0.8185], ["Si", 0.1312, 0.7214, 0.843], ["O", 0.4946, 0.1326, 0.8611], ["O", 0.3139, 0.1491, 0.964], ["O", 0.9669, 0.4515, 0.6223], ["Ta", 0.8073, 0.0137, 0.9425], ["O", 0.5875, 0.5532, 0.6782], ["O", 0.6042, 0.3007, 0.6949], ["Si", 0.9466, 0.9942, 0.8298], ["O", 0.3578, 0.6633, 0.9642], ["O", 0.067, 0.1565, 0.6771], ["O", 0.5958, 0.0832, 0.7163], ["Ta", 0.128, 0.1901, 0.7146], ["O", 0.876, 0.7102, 0.784], ["O", 0.9426, 0.6568, 0.6797], ["O", 0.1179, 0.9116, 0.6602], ["O", 0.8383, 0.1601, 0.62], ["Ta", 0.2029, 0.5251, 0.7473], ["O", 0.3661, 0.4628, 0.9345], ["Ta", 0.5552, 0.487, 0.8043], ["O", 0.9072, 0.3637, 0.6752], ["O", 0.92, 0.0246, 0.9085], ["O", 0.9797, 0.7922, 0.9074], ["O", 0.8937, 0.3395, 0.8172], ["O", 0.0209, 0.0295, 0.6231], ["O", 0.6733, 0.0156, 0.9137], ["O", 0.8577, 0.8226, 0.6688], ["Si", 0.2726, 0.9707, 0.6452], ["O", 0.0501, 0.0162, 0.8559], ["Si", 0.9495, 0.0304, 0.7713], ["O", 0.1549, 0.5932, 0.6712], ["Si", 0.9632, 0.7751, 0.6552], ["O", 0.72, 0.556, 0.8254], ["O", 0.1693, 0.7215, 0.8754], ["Ta", 0.6644, 0.3676, 0.9212], ["O", 0.8693, 0.4062, 0.7222], ["O", 0.6749, 0.858, 0.9617], ["O", 0.9105, 0.172, 0.7162], ["O", 0.4817, 0.9013, 0.8677], ["Si", 0.4493, 0.4734, 0.6567], ["Si", 0.2668, 0.5252, 0.9456], ["O", 0.2927, 0.108, 0.6257], ["O", 0.3738, 0.9026, 0.9127], ["Ta", 0.3332, 0.4647, 0.8427], ["Ta", 0.4588, 0.1436, 0.7062], ["O", 0.2042, 0.377, 0.7265], ["O", 0.4845, 0.6728, 0.9008], ["O", 0.4475, 0.9937, 0.9649], ["O", 0.9117, 0.7031, 0.6255], ["O", 0.7728, 0.7093, 0.7288], ["O", 0.2805, 0.1678, 0.7101], ["O", 0.6584, 0.8509, 0.6271], ["O", 0.2456, 0.8503, 0.6232], ["O", 0.6117, 0.6147, 0.7731], ["O", 0.581, 0.4749, 0.9098], ["Ta", 0.1651, 0.1777, 0.6433], ["Ta", 0.5523, 0.0608, 0.8958], ["O", 0.4853, 0.1645, 0.9201], ["O", 0.1467, 0.3982, 0.9636], ["O", 0.7052, 0.2602, 0.8963], ["O", 0.6422, 0.8465, 0.6883], ["O", 0.1471, 0.3739, 0.8282], ["Si", 0.3007, 0.6378, 0.6546], ["O", 0.511, 0.515, 0.6258], ["O", 0.134, 0.6227, 0.7258], ["O", 0.1706, 0.3183, 0.6227]]}, "structure_after_r2scan": {"lattice_angstrom": [[9.567, 5.524, 0.0], [-9.567, 5.524, 0.0], [0.0, 0.0, 47.852]], "sites_fractional": [["Ga", 0.0007, 0.4964, 0.5858], ["Ga", 0.1755, 0.8322, 0.5869], ["Ga", 0.0023, 0.9999, 0.5856], ["Ga", 0.1703, 0.3347, 0.5845], ["Ga", 0.3305, 0.6617, 0.5861], ["Ga", 0.3324, 0.1581, 0.5857], ["Ga", 0.502, 0.4998, 0.5877], ["Ga", 0.6673, 0.8318, 0.588], ["Ga", 0.5055, 0.9992, 0.5859], ["Ga", 0.6673, 0.3313, 0.5858], ["Ga", 0.845, 0.6709, 0.589], ["Ga", 0.8372, 0.1631, 0.582], ["N", 0.1649, 0.6634, 0.5726], ["N", 0.3398, 0.999, 0.5723], ["N", 0.171, 0.1663, 0.5723], ["N", 0.3382, 0.4995, 0.5723], ["N", 0.5001, 0.8289, 0.5735], ["N", 0.4986, 0.3299, 0.5743], ["N", 0.6739, 0.6674, 0.5753], ["N", 0.833, 0.9928, 0.5722], ["N", 0.6689, 0.166, 0.5715], ["N", 0.8339, 0.5013, 0.5735], ["N", 0.0087, 0.8353, 0.5736], ["N", 0.0046, 0.333, 0.5713], ["Ga", 0.1663, 0.6664, 0.5322], ["Ga", 0.3341, 0.9998, 0.5319], ["Ga", 0.1673, 0.1667, 0.5318], ["Ga", 0.3344, 0.5002, 0.532], ["Ga", 0.5002, 0.8326, 0.5325], ["Ga", 0.4995, 0.333, 0.5327], ["Ga", 0.6684, 0.6672, 0.5334], ["Ga", 0.8329, 0.9979, 0.5317], ["Ga", 0.6661, 0.1666, 0.5315], ["Ga", 0.8335, 0.5009, 0.5326], ["Ga", 0.0012, 0.8332, 0.5327], ["Ga", 0.0012, 0.3342, 0.5312], ["N", 0.0, 0.5, 0.5187], ["N", 0.1667, 0.8333, 0.5187], ["N", 0.0, 0.0, 0.5187], ["N", 0.1667, 0.3333, 0.5187], ["N", 0.3333, 0.6667, 0.5187], ["N", 0.3333, 0.1667, 0.5187], ["N", 0.5, 0.5, 0.5187], ["N", 0.6667, 0.8333, 0.5187], ["N", 0.5, 0.0, 0.5187], ["N", 0.6667, 0.3333, 0.5187], ["N", 0.8333, 0.6667, 0.5187], ["N", 0.8333, 0.1667, 0.5187], ["Ga", 0.0, 0.5, 0.4778], ["Ga", 0.1667, 0.8333, 0.4778], ["Ga", 0.0, 0.0, 0.4778], ["Ga", 0.1667, 0.3333, 0.4778], ["Ga", 0.3333, 0.6667, 0.4778], ["Ga", 0.3333, 0.1667, 0.4778], ["Ga", 0.5, 0.5, 0.4778], ["Ga", 0.6667, 0.8333, 0.4778], ["Ga", 0.5, 0.0, 0.4778], ["Ga", 0.6667, 0.3333, 0.4778], ["Ga", 0.8333, 0.6667, 0.4778], ["Ga", 0.8333, 0.1667, 0.4778], ["N", 0.1667, 0.6667, 0.4644], ["N", 0.3333, 1.0, 0.4644], ["N", 0.1667, 0.1667, 0.4644], ["N", 0.3333, 0.5, 0.4644], ["N", 0.5, 0.8333, 0.4644], ["N", 0.5, 0.3333, 0.4644], ["N", 0.6667, 0.6667, 0.4644], ["N", 0.8333, 1.0, 0.4644], ["N", 0.6667, 0.1667, 0.4644], ["N", 0.8333, 0.5, 0.4644], ["N", 0.0, 0.8333, 0.4644], ["N", 1.0, 0.3333, 0.4644], ["Ga", 0.1667, 0.6667, 0.4235], ["Ga", 0.3333, 1.0, 0.4235], ["Ga", 0.1667, 0.1667, 0.4235], ["Ga", 0.3333, 0.5, 0.4235], ["Ga", 0.5, 0.8333, 0.4235], ["Ga", 0.5, 0.3333, 0.4235], ["Ga", 0.6667, 0.6667, 0.4235], ["Ga", 0.8333, 1.0, 0.4235], ["Ga", 0.6667, 0.1667, 0.4235], ["Ga", 0.8333, 0.5, 0.4235], ["Ga", 0.0, 0.8333, 0.4235], ["Ga", 1.0, 0.3333, 0.4235], ["N", 0.0, 0.5, 0.4101], ["N", 0.1667, 0.8333, 0.4101], ["N", 0.0, 0.0, 0.4101], ["N", 0.1667, 0.3333, 0.4101], ["N", 0.3333, 0.6667, 0.4101], ["N", 0.3333, 0.1667, 0.4101], ["N", 0.5, 0.5, 0.4101], ["N", 0.6667, 0.8333, 0.4101], ["N", 0.5, 0.0, 0.4101], ["N", 0.6667, 0.3333, 0.4101], ["N", 0.8333, 0.6667, 0.4101], ["N", 0.8333, 0.1667, 0.4101], ["Ga", 0.0, 0.5, 0.3692], ["Ga", 0.1667, 0.8333, 0.3692], ["Ga", 0.0, 0.0, 0.3692], ["Ga", 0.1667, 0.3333, 0.3692], ["Ga", 0.3333, 0.6667, 0.3692], ["Ga", 0.3333, 0.1667, 0.3692], ["Ga", 0.5, 0.5, 0.3692], ["Ga", 0.6667, 0.8333, 0.3692], ["Ga", 0.5, 0.0, 0.3692], ["Ga", 0.6667, 0.3333, 0.3692], ["Ga", 0.8333, 0.6667, 0.3692], ["Ga", 0.8333, 0.1667, 0.3692], ["N", 0.1667, 0.6667, 0.3559], ["N", 0.3333, 1.0, 0.3559], ["N", 0.1667, 0.1667, 0.3559], ["N", 0.3333, 0.5, 0.3559], ["N", 0.5, 0.8333, 0.3559], ["N", 0.5, 0.3333, 0.3559], ["N", 0.6667, 0.6667, 0.3559], ["N", 0.8333, 1.0, 0.3559], ["N", 0.6667, 0.1667, 0.3559], ["N", 0.8333, 0.5, 0.3559], ["N", 0.0, 0.8333, 0.3559], ["N", 1.0, 0.3333, 0.3559], ["H", 0.3333, 1.0, 0.3346], ["H", 0.1667, 0.1667, 0.3346], ["H", 0.3333, 0.5, 0.3346], ["H", 0.5, 0.8333, 0.3346], ["H", 0.6667, 0.6667, 0.3346], ["H", 0.6667, 0.1667, 0.3346], ["H", 0.8333, 0.5, 0.3346], ["H", 0.0, 0.8333, 0.3346], ["H", 1.0, 0.3333, 0.3346], ["Ga", 0.0009, 0.5033, 0.9997], ["Ga", 0.1643, 0.8342, 0.9985], ["Ga", 0.9946, 0.0026, 0.9987], ["Ga", 0.1605, 0.3371, 0.999], ["Ga", 0.3351, 0.6703, 0.0011], ["Ga", 0.3272, 0.1652, 0.0008], ["Ga", 0.4957, 0.5005, 0.0059], ["Ga", 0.664, 0.8372, 0.9995], ["Ga", 0.4943, 0.9999, 0.0012], ["Ga", 0.6661, 0.3344, 0.998], ["Ga", 0.832, 0.6679, 0.0008], ["Ga", 0.8297, 0.1677, 0.0004], ["N", 0.1677, 0.6708, 0.0133], ["N", 0.3261, 0.9989, 0.0145], ["N", 0.1622, 0.1707, 0.0125], ["N", 0.3298, 0.4988, 0.0147], ["N", 0.5003, 0.8364, 0.0141], ["N", 0.4985, 0.3336, 0.0126], ["N", 0.6644, 0.6686, 0.0128], ["N", 0.8296, 0.0013, 0.0143], ["N", 0.6624, 0.1687, 0.0129], ["N", 0.8301, 0.5, 0.0131], ["N", 0.999, 0.8365, 0.0126], ["N", 0.9945, 0.3353, 0.0136], ["Ga", 0.1667, 0.6678, 0.054], ["Ga", 0.3317, 0.9988, 0.0545], ["Ga", 0.1653, 0.1672, 0.0535], ["Ga", 0.3312, 0.4994, 0.0552], ["Ga", 0.5005, 0.8341, 0.0544], ["Ga", 0.5002, 0.3318, 0.0544], ["Ga", 0.6679, 0.6687, 0.0546], ["Ga", 0.8333, 0.0005, 0.0542], ["Ga", 0.6664, 0.167, 0.0538], ["Ga", 0.833, 0.4994, 0.0538], ["Ga", 0.0012, 0.8349, 0.0536], ["Ga", 0.9991, 0.3336, 0.0541], ["N", 0.0, 0.5, 0.0677], ["N", 0.1667, 0.8333, 0.0677], ["N", 0.0, 0.0, 0.0677], ["N", 0.1667, 0.3333, 0.0677], ["N", 0.3333, 0.6667, 0.0677], ["N", 0.3333, 0.1667, 0.0677], ["N", 0.5, 0.5, 0.0677], ["N", 0.6667, 0.8333, 0.0677], ["N", 0.5, 0.0, 0.0677], ["N", 0.6667, 0.3333, 0.0677], ["N", 0.8333, 0.6667, 0.0677], ["N", 0.8333, 0.1667, 0.0677], ["Ga", 0.0, 0.5, 0.1086], ["Ga", 0.1667, 0.8333, 0.1086], ["Ga", 0.0, 0.0, 0.1086], ["Ga", 0.1667, 0.3333, 0.1086], ["Ga", 0.3333, 0.6667, 0.1086], ["Ga", 0.3333, 0.1667, 0.1086], ["Ga", 0.5, 0.5, 0.1086], ["Ga", 0.6667, 0.8333, 0.1086], ["Ga", 0.5, 0.0, 0.1086], ["Ga", 0.6667, 0.3333, 0.1086], ["Ga", 0.8333, 0.6667, 0.1086], ["Ga", 0.8333, 0.1667, 0.1086], ["N", 0.1667, 0.6667, 0.1219], ["N", 0.3333, 1.0, 0.1219], ["N", 0.1667, 0.1667, 0.1219], ["N", 0.3333, 0.5, 0.1219], ["N", 0.5, 0.8333, 0.1219], ["N", 0.5, 0.3333, 0.1219], ["N", 0.6667, 0.6667, 0.1219], ["N", 0.8333, 1.0, 0.1219], ["N", 0.6667, 0.1667, 0.1219], ["N", 0.8333, 0.5, 0.1219], ["N", 0.0, 0.8333, 0.1219], ["N", 1.0, 0.3333, 0.1219], ["Ga", 0.1667, 0.6667, 0.1628], ["Ga", 0.3333, 1.0, 0.1628], ["Ga", 0.1667, 0.1667, 0.1628], ["Ga", 0.3333, 0.5, 0.1628], ["Ga", 0.5, 0.8333, 0.1628], ["Ga", 0.5, 0.3333, 0.1628], ["Ga", 0.6667, 0.6667, 0.1628], ["Ga", 0.8333, 1.0, 0.1628], ["Ga", 0.6667, 0.1667, 0.1628], ["Ga", 0.8333, 0.5, 0.1628], ["Ga", 0.0, 0.8333, 0.1628], ["Ga", 1.0, 0.3333, 0.1628], ["N", 0.0, 0.5, 0.1762], ["N", 0.1667, 0.8333, 0.1762], ["N", 0.0, 0.0, 0.1762], ["N", 0.1667, 0.3333, 0.1762], ["N", 0.3333, 0.6667, 0.1762], ["N", 0.3333, 0.1667, 0.1762], ["N", 0.5, 0.5, 0.1762], ["N", 0.6667, 0.8333, 0.1762], ["N", 0.5, 0.0, 0.1762], ["N", 0.6667, 0.3333, 0.1762], ["N", 0.8333, 0.6667, 0.1762], ["N", 0.8333, 0.1667, 0.1762], ["Ga", 0.0, 0.5, 0.2171], ["Ga", 0.1667, 0.8333, 0.2171], ["Ga", 0.0, 0.0, 0.2171], ["Ga", 0.1667, 0.3333, 0.2171], ["Ga", 0.3333, 0.6667, 0.2171], ["Ga", 0.3333, 0.1667, 0.2171], ["Ga", 0.5, 0.5, 0.2171], ["Ga", 0.6667, 0.8333, 0.2171], ["Ga", 0.5, 0.0, 0.2171], ["Ga", 0.6667, 0.3333, 0.2171], ["Ga", 0.8333, 0.6667, 0.2171], ["Ga", 0.8333, 0.1667, 0.2171], ["N", 0.1667, 0.6667, 0.2305], ["N", 0.3333, 1.0, 0.2305], ["N", 0.1667, 0.1667, 0.2305], ["N", 0.3333, 0.5, 0.2305], ["N", 0.5, 0.8333, 0.2305], ["N", 0.5, 0.3333, 0.2305], ["N", 0.6667, 0.6667, 0.2305], ["N", 0.8333, 1.0, 0.2305], ["N", 0.6667, 0.1667, 0.2305], ["N", 0.8333, 0.5, 0.2305], ["N", 0.0, 0.8333, 0.2305], ["N", 1.0, 0.3333, 0.2305], ["H", 0.3333, 1.0, 0.2518], ["H", 0.1667, 0.1667, 0.2518], ["H", 0.3333, 0.5, 0.2518], ["H", 0.5, 0.8333, 0.2518], ["H", 0.6667, 0.6667, 0.2518], ["H", 0.6667, 0.1667, 0.2518], ["H", 0.8333, 0.5, 0.2518], ["H", 0.0, 0.8333, 0.2518], ["H", 1.0, 0.3333, 0.2518], ["O", 0.715, 0.1157, 0.6679], ["O", 0.005, 0.7251, 0.8349], ["Ta", 0.7818, 0.1271, 0.8009], ["O", 0.2152, 0.0408, 0.9104], ["Ta", 0.969, 0.6647, 0.9403], ["O", 0.561, 0.3276, 0.7845], ["O", 0.8512, 0.5083, 0.9176], ["Si", 0.8651, 0.6893, 0.8183], ["O", 0.3755, 0.0248, 0.6716], ["O", 0.8672, 0.062, 0.8287], ["O", 0.1526, 0.838, 0.9575], ["O", 0.6714, 0.3101, 0.6242], ["O", 0.2282, 0.5744, 0.9186], ["O", 0.3517, 0.3018, 0.6608], ["Ta", 0.3291, 0.0075, 0.9411], ["O", 0.4068, 0.7924, 0.6627], ["O", 0.8306, 0.8086, 0.8285], ["O", 0.0375, 0.032, 0.7427], ["O", 0.0754, 0.5433, 0.8324], ["Si", 0.5224, 0.1704, 0.776], ["Si", 0.7569, 0.7031, 0.7641], ["O", 0.9022, 0.1261, 0.7734], ["O", 0.4022, 0.3261, 0.8285], ["O", 0.8215, 0.1568, 0.962], ["Ta", 0.452, 0.9666, 0.8316], ["O", 0.4302, 0.0652, 0.8011], ["Si", 0.0506, 0.4116, 0.8152], ["O", 0.966, 0.0096, 0.9616], ["O", 0.4388, 0.133, 0.747], ["Ta", 0.8155, 0.2906, 0.6388], ["O", 0.3073, 0.5909, 0.8591], ["O", 0.841, 0.6768, 0.9621], ["O", 0.6698, 0.1681, 0.7754], ["O", 0.3557, 0.3973, 0.8813], ["Ta", 0.7749, 0.2074, 0.7062], ["O", 0.6631, 0.3401, 0.9596], ["O", 0.7946, 0.8642, 0.7684], ["Ta", 0.0438, 0.9616, 0.8944], ["O", 0.0291, 0.0068, 0.7985], ["O", 0.0967, 0.4526, 0.7828], ["Ta", 0.5892, 0.9268, 0.6516], ["O", 0.5297, 0.0034, 0.6242], ["O", 0.2703, 0.8103, 0.8267], ["O", 0.47, 0.5715, 0.8217], ["Ta", 0.3433, 0.7091, 0.8905], ["O", 0.3694, 0.6293, 0.7565], ["Si", 0.456, 0.4974, 0.9066], ["O", 0.3591, 0.5369, 0.6677], ["O", 0.0109, 0.5555, 0.9632], ["Ta", 0.0015, 0.5335, 0.6961], ["O", 0.2823, 0.6111, 0.6218], ["Ta", 0.7022, 0.7185, 0.6938], ["O", 0.6091, 0.9761, 0.815], ["Si", 0.1318, 0.6981, 0.8437], ["O", 0.5077, 0.1077, 0.8582], ["O", 0.3179, 0.1389, 0.9632], ["O", 0.9618, 0.4467, 0.6227], ["Ta", 0.8127, 0.0086, 0.9423], ["O", 0.5875, 0.545, 0.6777], ["O", 0.6039, 0.2915, 0.6958], ["Si", 0.9471, 0.9746, 0.8288], ["O", 0.3623, 0.6559, 0.9647], ["O", 0.067, 0.1546, 0.6773], ["O", 0.5868, 0.0684, 0.7156], ["Ta", 0.1202, 0.175, 0.7152], ["O", 0.8737, 0.6894, 0.7837], ["O", 0.9431, 0.6498, 0.6801], ["O", 0.1138, 0.906, 0.6604], ["O", 0.8368, 0.1578, 0.62], ["Ta", 0.197, 0.5132, 0.7491], ["O", 0.3761, 0.4569, 0.9364], ["Ta", 0.5572, 0.4643, 0.8076], ["O", 0.9005, 0.355, 0.6757], ["O", 0.9292, 0.0215, 0.9086], ["O", 0.9765, 0.7823, 0.9072], ["O", 0.8822, 0.3062, 0.8162], ["O", 0.0193, 0.0279, 0.6232], ["O", 0.6793, 0.0049, 0.9127], ["O", 0.8555, 0.815, 0.6707], ["Si", 0.2681, 0.9656, 0.6452], ["O", 0.0504, 0.0024, 0.8551], ["Si", 0.9453, 0.0052, 0.7705], ["O", 0.1514, 0.5807, 0.6713], ["Si", 0.9592, 0.7678, 0.6561], ["O", 0.7283, 0.5395, 0.827], ["O", 0.1756, 0.717, 0.8761], ["Ta", 0.6673, 0.3554, 0.9207], ["O", 0.8698, 0.3949, 0.723], ["O", 0.6799, 0.8529, 0.9614], ["O", 0.9014, 0.1566, 0.7157], ["O", 0.486, 0.8783, 0.8677], ["Si", 0.4496, 0.4675, 0.6563], ["Si", 0.273, 0.5173, 0.9463], ["O", 0.2888, 0.1028, 0.6257], ["O", 0.3798, 0.8919, 0.9121], ["Ta", 0.3249, 0.4384, 0.8443], ["Ta", 0.4557, 0.1345, 0.7065], ["O", 0.1886, 0.3561, 0.7296], ["O", 0.4873, 0.6559, 0.8999], ["O", 0.4489, 0.9822, 0.9646], ["O", 0.9056, 0.6993, 0.6262], ["O", 0.759, 0.6895, 0.73], ["O", 0.2762, 0.159, 0.7105], ["O", 0.6549, 0.8449, 0.6271], ["O", 0.241, 0.8456, 0.6232], ["O", 0.6068, 0.5891, 0.7758], ["O", 0.581, 0.4595, 0.9088], ["Ta", 0.1643, 0.175, 0.6434], ["Ta", 0.5573, 0.0489, 0.8946], ["O", 0.4895, 0.1521, 0.9192], ["O", 0.1506, 0.3892, 0.9635], ["O", 0.7088, 0.2486, 0.8957], ["O", 0.6349, 0.8346, 0.6886], ["O", 0.1418, 0.346, 0.8279], ["Si", 0.2975, 0.6296, 0.6545], ["O", 0.5095, 0.5094, 0.6253], ["O", 0.1313, 0.6103, 0.7264], ["O", 0.171, 0.3163, 0.623]]}, "definitions": "The barrier for holes is the channel's valence edge less the insulator's, and that for electrons is the insulator's conduction edge less the channel's. By our own rule, the glass's valence edge passes over one filled level for every 20 anions, which in oxides usually puts it 0.2 to 0.7 eV under the highest, and with nitrogen can put it further. Its conduction edge passes over up to as many empty levels that are spread over fewer than ten atoms.", "run_times": ["r²SCAN and HSE06 on the channel's crystal (4 atoms): 11 s on 16 vCPUs (Intel Xeon).", "melt, quench and vibrations of the glass with PET-MAD, 6 runs (99 atoms): 1,942 to 2,043 s each on 4 vCPUs (AMD EPYC).", "r²SCAN relaxation of the glass in the DFT code, 6 runs (99 atoms): 217 to 488 s each on 16 vCPUs (AMD EPYC, Intel Xeon).", "levels of the glass in the DFT code, once with HSE06 and twice with dielectric-dependent PBE0, 6 runs (99 atoms): 219 to 528 s each on 16 vCPUs (AMD EPYC, Intel Xeon).", "melt and quench of the insulator on the channel with PET-MAD, 10 runs (286 atoms): 1,138 to 2,515 s each on 16 vCPUs (AMD EPYC).", "r²SCAN relaxation of the stack in the DFT code, 10 runs (376 atoms): 406 to 1,459 s each on 16 vCPUs (AMD EPYC, Intel Xeon)."]}